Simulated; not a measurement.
{"formula": "CsNpI6", "space_group": "R-3m", "property": "relaxed structure and formation energy", "method": {"name": "r²SCAN+U (U = 1 eV on Np)", "program": "dft", "known_error": "On 18 oxides and halides of Np and Pu in our tests, each left out of the fit of its elements' energies, it missed measured formation enthalpies by 0.04 eV per atom on average, but, partly against estimated enthalpies, it put some halides 0.05 to 0.27 too low."}, "notes": ["A learned potential took the relaxation's first steps, and DFT finished it. No distortion of lower symmetry was looked for, except any that an order of spins or orbitals brings, so the crystal may be unstable against one.", "The values with spin–orbit coupling rest on a further run, with no atom moved and the spins started along c. All the others leave it out.", "The hull is built from a list of measured and predicted phases of these elements, in the same method. Most of those were relaxed by a learned potential and then loosely by DFT, which in a few left the potential's cell as it was.", "The energies of the metals with a U, and of O₂, F₂ and Cl₂, each have a shift that is fitted to measured formation enthalpies.", "In our tests on halides, partly against estimated enthalpies, the method favoured trivalent Np too much, by up to 0.25 eV per atom, which bears on the energy above the hull.", "The states at the Fermi level are averaged over about 0.1 eV.", "The formation energy is relative to bcc Cs, Np's fitted energy and solid I₂.", "Our list of phases has no other structure of this formula, so none was compared.", "The moments on neptunium are the spins alone, without the orbital moment, which opposes the spin and is usually as large or larger. The real moments on neptunium, and their order, may be quite different, or they may vanish.", "Neptunium has no stable isotope, so this crystal is radioactive.", "The formation energy isn't corrected for spin–orbit coupling.", "r²SCAN+U can choose the wrong magnetic order, or give one to a crystal that really has none."], "caution": "Some of these results are doubtful; see the notes after them.", "values": {"formation_energy_eV_per_atom": -1.095, "energy_above_hull_meV_per_atom": 113, "band_gap_eV": 0.0, "states_at_fermi_level_per_eV_per_atom": 0.43, "unenhanced_sommerfeld_coefficient_mJ_per_K2_per_mol_of_atoms": 1.02, "density_g_per_cm3": 4.81, "volume_Å3_per_atom": 48.78, "magnetic_order": "antiferromagnetic", "kind_of_order_is_decided_in_this_method": false, "net_moment_μB_per_formula_unit": 0.0, "band_gap_with_spin_orbit_eV": 0.0, "states_at_fermi_level_with_spin_orbit_per_eV_per_atom": 0.59, "dimensions_of_bonding": 3, "is_polar": false, "nearest_neighbours_Å": {"Np–I": 2.99, "Cs–I": 4.05}, "neighbours": {"Cs": "12 I (6 at 4.05 and 6 at 4.37 Å)", "Np": "6 I at 2.99 Å [NpI₆ octahedron]", "I": "1 Np at 2.99 Å and 2 Cs at 4.05 and 4.37 Å"}, "lowest_mixture_of_other_formulas": [{"formula": "NpI3", "space_group": "Cmcm", "share_of_atoms": 0.4, "formation_energy_eV_per_atom": -1.453, "structure_is_from": "the Materials Project"}, {"formula": "CsI4", "space_group": "P2_1/c", "share_of_atoms": 0.375, "formation_energy_eV_per_atom": -0.775, "structure_is_from": "the Materials Project"}, {"formula": "Cs2NpI6", "space_group": "Fm-3m", "share_of_atoms": 0.225, "formation_energy_eV_per_atom": -1.495, "structure_is_by_analogy": true}], "energy_above_that_mixture_meV_per_atom": 113}, "structure": {"cell": {"a": 11.175, "c": 10.824}, "sites": [["Cs", "3a", 0, 0, 0], ["Np", "3b", 0, 0, 0.5], ["I", "18h", 0.1243, 0.8757, 0.6632]], "relaxed_in": "r²SCAN+U (U = 1 eV on Np)", "before_relaxation": {"source": "a calculated one from the Alexandria database", "space_group": "R-3m", "cell": {"a": 11.769, "c": 10.347}, "sites": [["Cs", "3a", 0, 0, 0], ["Np", "3b", 0, 0, 0.5], ["I", "18h", 0.1173, 0.8827, 0.6641]]}}, "notes_on_the_results": {"notes": ["The magnetic order is undecided, since the lowest states are too close to rank with confidence.", "In its magnetic order, a distortion strains the crystal by up to 1.5% and shifts atoms by up to 0.07 Å, which is averaged out in the structure that is given.", "Occupations of the f shells' natural orbitals, out of 1 for each spin, with U = 1 eV on Np: Np, majority 1.00 × 2, 0.97, 0.22, 0.21, 0.20, 0.00 and minority 0.09 × 3, 0.02 × 3, 0.00. These 5f orbitals are found without spin–orbit coupling, which would mix them, so the real states are combinations of them.", "The electrons with a U may settle in several states, and this is the lowest that a search found in this cell.", "Spin–orbit coupling's change in the states at the Fermi level is so large that it may come from a sharp peak in the density of states, and is then unreliable.", "The crystal comes out as a metal with its U, which suits insulators: a U favours moments, and an order of charges or orbitals that would open a gap can be missed."]}, "run_times": {"relaxation_and_ground_state": ["The learned potential PET-OMat, first guess at the structure, which DFT may not use (8 atoms): 9 s on 4 vCPUs (AMD EPYC).", "r²SCAN+U single point, 10 runs (spin-polarised): from 26 s (8 atoms, 48 k-points, light settings) to 83 s (8 atoms, 24 k-points) on 4 vCPUs, summing to 8.6 min.", "r²SCAN+U single point, 8 runs (spin-polarised, light settings): from 19 s (16 atoms, 24 k-points) to 1.8 min (32 atoms, 16 k-points) on 16 vCPUs, summing to 8.0 min.", "r²SCAN+U search for the lowest filling of the orbitals, 3 runs (spin-polarised, light settings): from 54 s (16 atoms, 4 k-points) to 4.3 min (8 atoms, 8 k-points) on 4 vCPUs, summing to 9.1 min.", "r²SCAN+U relaxation, 6 runs (spin-polarised): from 5.5 min (8 atoms, 250 k-points, 4 steps) to 32 min (16 atoms, 144 k-points, 6 steps) on 16 vCPUs, summing to 74 min.", "r²SCAN+U single point with band energies (16 atoms, 144 k-points, bands at 174 k-points, spin-polarised): 7.4 min on 16 vCPUs (Intel Xeon).", "r²SCAN+U single point with density of states (16 atoms, 32 k-points, 256-point k-mesh for the density of states, spin-polarised): 99 s on 16 vCPUs (AMD EPYC).", "r²SCAN+U+SOC single point with density of states (16 atoms, 32 k-points, 256-point k-mesh for the density of states): 47 min on 16 vCPUs (Intel Xeon).", "Together these used 38 vCPU-hours."]}}